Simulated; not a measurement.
{"material": "amorphous Si₃N₄", "defect": "Rh in place of Si", "method": "These results are calculated by density functional theory, in the hybrid HSE06 unless a key names another functional. The film is modelled by 6 periodic cells, with no surface, which were chosen from 32 for a low energy, a wide gap and few dangling bonds. First learned NEP potentials quenched them from the melt at about 20 K/ps and a chosen density, with springs against gas molecules, and the learned PET-MAD-S 1.6 annealed those. r²SCAN then aged each by keeping whichever of over 100 local disturbances lowered it, and r²SCAN+rVV10 relaxed it to zero stress. Plain r²SCAN then relaxed its atoms once more. Each site is a random Si atom of a cell. The film only relaxes about the defect, and isn't melted or annealed with it, so an impurity that was there during growth may be bonded otherwise. Our plane-wave PAW DFT code relaxed each charge at fixed volume and spin, first in r²SCAN (500 eV) from distorted starts and from the neighbouring charges' structures, and then in HSE06 (450 eV) from the best of those, at Γ. Spin–orbit coupling and zero-point motion are left out. Charged cells have Kumagai and Oba's correction, and vertical levels that of Gake et al., both in our own code, with the film's dielectric constants from perturbation theory in r²SCAN, at Γ in one to three of its cells.", "known_error": "In our tests, mostly on vacancies, H and main-group guests in oxides and nitrides, a site's thermodynamic level in HSE06 moved by 0.05 eV in VASP at the same structures (root mean square), by 0.2 in a cell four times as large, and by 0.2 with 60% more starts, which moved a mean of six sites by 0.1. Most hardly moved, and a few by 1 eV or more. Those starts moved HSE06's vertical levels by 0.4 eV, and formation energies in both HSE06 and r²SCAN by 0.2, apart from two sites in Si₃N₄. Where we compared them, HSE06's gaps of such cells lay from about 1.5 eV under measured ones (SiO₂ and AlN) to about 1 over (Nb₂O₅), so whether a level near an edge is in a real film's gap isn't settled.", "check_against_measurements": "We found no measured level of an identified defect in an amorphous nitride. In HSE06, eleven vertical levels in amorphous oxides were 0.9 eV from measured absorption, photoemission and detrapping energies (root mean square), which misses our bar of 0.6, though an absorption also has the attraction that these leave out. The error in a change was 1.2 eV, against 2.1 for predicting none. HSE06's thermodynamic levels in two silicate glasses failed against redox potentials in melts: under 80% of pairs were in order, and changes were worse than predicting none. A melt compensates each charge and these cells don't, and the errors follow the defect's charge, by about 1 eV for each unit.", "definitions": "A level is the Fermi level at which two relaxed charges are equal in energy, whatever barrier lies between them. A vertical level keeps the atoms of its first charge, and has no attraction between electron and hole. Each method's edges are its own highest filled and lowest empty levels of the same cell with nothing added. They can be tail states, and they and the film's own traps can lie on the miscoordinated atoms that a fast quench leaves. U is the level at which a charge gains an electron less that at which it loses one. It is given only at sites where every carrier is on or beside the defect, and the spin on the Rh changes in both steps with no bond between anions made or broken, so its mean needn't be the difference of the mean levels. A carrier counts as spread if under about half of it lies in a sphere of 15 atoms' volume. So small a cell can't hold a shallow, hydrogen-like state. A state with no unpaired electron is spin-restricted. Each method has its own state of each charge, which is the lowest that it found, except that one with a spread carrier has to be 0.7 eV lower to count, and one with a carrier trapped elsewhere 0.5 eV. Charges that weren't tried can be lower, as the film itself can trap further carriers. A bond is any contact within 0.45 Å of the covalent radii's sum that no third atom bridges at over 80°. Formation energies have the Fermi level at the method's own valence edge, and exchange atoms with fcc Rh and Si. They leave out what the glass itself gained, where undoing the defect shows a gain. If the Rh held all the change, its formal valence would be the charge plus 4. An atom's spin or share is that in its Voronoi cell.", "charges_tried": ["+1", "0", "−1", "−2", "−3"], "site": "5 of 6", "place_angstrom": [1.4, 4.75, 3.05], "bonds_of_the_Si_that_was_there_in_r2scan": "N at 1.70, N at 1.73, N at 1.76, N at 2.23 Å", "the_host_cells_atoms_by_number_of_bonds_in_r2scan": {"N": {"3": 62, "4": 2}, "Si": {"4": 46, "5": 2}}, "structure_before_relaxing_made_from_the_r2scan_host": {"lattice_angstrom": [[10.525, -0.231, 0.111], [-0.231, 10.888, -0.115], [0.111, -0.115, 10.634]], "positions_angstrom": {"N1": [6.14, 2.13, 5.63], "N2": [4.15, 8.65, 9.41], "N3": [0.0, 9.87, 6.11], "N4": [9.1, 1.1, 1.69], "N5": [2.66, 4.14, 2.03], "N6": [0.7, 3.73, 5.88], "N7": [0.6, 5.98, 2.21], "N8": [2.1, 9.37, 7.78], "N9": [10.3, 8.04, 4.06], "N10": [5.44, 8.87, 4.57], "N11": [0.12, 5.37, 7.87], "N12": [2.52, 6.54, 8.42], "N13": [10.25, 6.74, 10.46], "N14": [2.95, 8.1, 3.12], "N15": [2.86, 10.4, 5.28], "N16": [4.92, 2.4, 8.09], "N17": [0.61, 7.28, 6.35], "N18": [9.26, -0.08, 9.71], "N19": [9.66, 2.34, 9.97], "N20": [4.09, 3.38, 10.2], "N21": [3.01, 10.22, 1.38], "N22": [3.93, 6.18, 0.25], "N23": [1.98, 7.76, 0.43], "N24": [7.97, 9.68, 3.12], "N25": [8.22, 8.2, 5.68], "N26": [0.35, 0.19, 3.72], "N27": [6.12, 10.61, 1.55], "N28": [1.26, 1.12, 6.49], "N29": [5.15, 4.62, 6.05], "N30": [10.47, 2.83, 3.38], "N31": [7.03, 5.16, 3.85], "N32": [1.1, 1.26, 0.99], "N33": [8.49, 5.02, 9.68], "N34": [3.44, 2.35, 5.84], "N35": [2.41, 1.85, 3.49], "N36": [1.78, 5.57, 4.56], "N37": [8.13, 8.81, 0.47], "N38": [6.83, 9.54, 8.66], "N39": [6.42, 5.4, 0.99], "N40": [5.69, 7.95, 1.97], "N41": [5.95, 7.3, 7.39], "N42": [8.55, 3.98, 1.61], "N43": [3.24, 7.78, 5.89], "N44": [8.38, 3.35, 5.62], "N45": [6.32, 7.19, 10.03], "N46": [8.67, 6.76, 2.26], "N47": [4.72, 10.14, 7.23], "N48": [7.15, 2.58, 10.06], "N49": [4.84, 0.74, 3.73], "N50": [4.03, 1.66, 1.36], "N51": [7.44, 1.88, 3.26], "N52": [3.21, 0.65, 9.47], "N53": [7.64, 5.71, 6.67], "N54": [7.04, 10.66, 5.75], "N55": [5.97, 4.81, 8.76], "N56": [2.23, 3.36, 8.13], "N57": [9.67, 5.49, 4.77], "N58": [7.55, 1.21, 7.78], "N59": [4.93, 3.42, 3.47], "N60": [4.44, 6.27, 3.86], "N61": [1.66, 4.91, 10.36], "N62": [8.75, 7.65, 8.43], "N63": [0.15, 9.09, 1.59], "N64": [9.34, 1.27, 5.51], "Si65": [6.0, 5.54, 7.22], "Si66": [1.6, 10.38, 6.49], "Si67": [8.34, 9.19, 9.41], "Si68": [9.95, 9.41, 3.14], "Si69": [3.11, 4.68, 0.42], "Si70": [2.07, 8.8, 1.75], "Si71": [3.39, 1.04, 4.69], "Si72": [2.76, 0.76, 0.57], "Si73": [5.68, 3.25, 9.38], "Si74": [6.94, 5.61, 9.91], "Si75": [6.44, 10.62, 7.35], "Si76": [4.68, 0.23, 2.08], "Si77": [8.56, 3.54, 10.53], "Si78": [7.62, 5.35, 2.2], "Si79": [7.73, 0.42, 2.46], "Si80": [8.31, 1.43, 9.26], "Si81": [0.03, 0.45, 5.46], "Si82": [3.52, 10.02, 8.53], "Si83": [10.05, 1.04, 0.24], "Si84": [0.92, 6.4, 0.55], "Si85": [4.72, 7.88, 3.34], "Si86": [3.43, 2.38, 8.95], "Si87": [5.4, 6.75, 0.8], "Si88": [5.9, 2.08, 3.99], "Si89": [7.67, 7.37, 7.05], "Si90": [4.92, 2.91, 6.47], "Si91": [7.75, 1.63, 6.09], "Si92": [7.14, 9.31, 4.81], "Si93": [3.21, 7.25, 9.87], "Si94": [9.61, 6.15, 8.97], "Si95": [9.91, 2.84, 5.18], "Si96": [3.59, 2.8, 2.58], "Si97": [9.41, 7.81, 1.01], "Si98": [4.15, 9.3, 5.74], "Si99": [8.1, 4.95, 5.23], "Si100": [0.47, 5.53, 5.91], "Si101": [5.34, 4.91, 4.3], "Si102": [8.87, 2.61, 2.54], "Si103": [2.08, 7.7, 7.17], "Si104": [0.91, 1.52, 2.78], "Si105": [9.96, 6.51, 3.39], "Si106": [2.89, 6.87, 4.43], "Si107": [6.92, 9.07, 1.65], "Si108": [1.61, 4.97, 8.63], "Si109": [10.02, 8.13, 5.72], "Si110": [5.72, 8.21, 8.82], "Si111": [1.89, 2.71, 6.55], "Rh112": [1.4, 4.75, 3.05]}}, "gap_in_hse06_ev": 4.1, "gap_in_r2scan_ev": 3.12, "levels": [{"charges": "+1/0", "above_valence_edge_in_hse06_ev": 0.3, "below_conduction_edge_in_hse06_ev": 3.8, "above_valence_edge_in_r2scan_ev": -0.41, "notes_on_hse06": ["Here a carrier lies mainly on the film's atoms beyond the defect's first neighbours at charge +1, in a trap that the film has anyway or that the defect made."]}, {"charges": "0/−1", "above_valence_edge_in_hse06_ev": 1.0, "below_conduction_edge_in_hse06_ev": 3.1, "above_valence_edge_in_r2scan_ev": 0.64}, {"charges": "−1/−2", "above_valence_edge_in_hse06_ev": 2.33, "below_conduction_edge_in_hse06_ev": 1.77, "above_valence_edge_in_r2scan_ev": 1.84}, {"charges": "−2/−3", "above_valence_edge_in_hse06_ev": 3.49, "below_conduction_edge_in_hse06_ev": 0.62, "above_valence_edge_in_r2scan_ev": 2.76}], "vertical_levels": [{"from_charge": "0", "to_charge": "−1", "above_valence_edge_in_hse06_ev": 1.65, "below_conduction_edge_in_hse06_ev": 2.45}, {"from_charge": "−1", "to_charge": "0", "above_valence_edge_in_hse06_ev": 0.4, "below_conduction_edge_in_hse06_ev": 3.71}, {"from_charge": "−1", "to_charge": "−2", "above_valence_edge_in_hse06_ev": 3.16, "below_conduction_edge_in_hse06_ev": 0.95}, {"from_charge": "−2", "to_charge": "−1", "above_valence_edge_in_hse06_ev": 1.43, "below_conduction_edge_in_hse06_ev": 2.68}, {"from_charge": "−2", "to_charge": "−3", "above_valence_edge_in_hse06_ev": 4.69, "below_conduction_edge_in_hse06_ev": -0.58, "notes_on_hse06": ["Here it lies within the conduction band."]}, {"from_charge": "−3", "to_charge": "−2", "above_valence_edge_in_hse06_ev": 2.52, "below_conduction_edge_in_hse06_ev": 1.58}], "u_by_charge_in_hse06_ev": {"−1": 1.33, "−2": 1.16}, "states_in_hse06": [{"charge": "+1", "unpaired_electrons": 2, "carriers": "some trapped elsewhere in the film", "lowest_of_the_charges_tried_at_fermi_levels": "below 0.30 eV", "formation_energy_in_r2scan_ev": 5.16, "correction_included_in_hse06_ev": 0.35, "bonds_of_the_added_Rh": "N at 1.92, N at 1.99, N at 2.04, N at 2.32, N at 2.43 Å", "atoms_with_most_spin": [{"atom": "N54", "spin": 0.7, "from_the_added_atom_angstrom": 6.9, "bonds": "Si at 1.71, Si at 1.76, Si at 2.05 Å"}, {"atom": "Rh112", "spin": 0.62}, {"atom": "N5", "spin": 0.22, "from_the_added_atom_angstrom": 1.9, "bonds": "Si at 1.72, Si at 1.74, Rh at 1.92 Å"}, {"atom": "N30", "spin": 0.11, "from_the_added_atom_angstrom": 2.3, "bonds": "Si at 1.75, Si at 1.80, Si at 1.82, Rh at 2.32 Å"}], "other_minima": [{"uncorrected_energy_over_this_in_hse06_ev": 0.46, "unpaired_electrons": 4}, {"uncorrected_energy_over_this_in_hse06_ev": 0.57, "unpaired_electrons": 2, "carriers": "on or beside the defect"}, {"uncorrected_energy_over_this_in_hse06_ev": 0.62, "unpaired_electrons": 0, "carriers": "on or beside the defect"}, {"uncorrected_energy_over_this_in_hse06_ev": 1.07, "unpaired_electrons": 4, "carriers": "on or beside the defect"}], "unpaired_electrons_tried_in_either_method": [0, 2, 4], "starts": {"HSE06": 9, "r²SCAN": 20}, "largest_force_ev_per_angstrom": 0.019, "relaxed_positions_of_atoms_that_moved_over_0.15_angstrom": {"N6": [0.75, 3.77, 5.63], "N7": [0.7, 5.94, 2.33], "N30": [10.28, 2.64, 3.36], "N36": [1.81, 5.77, 4.82], "Rh112": [1.5, 4.4, 3.41]}}, {"charge": "0", "unpaired_electrons": 1, "carriers": "on or beside the defect", "lowest_of_the_charges_tried_at_fermi_levels": "above 0.30 eV and below 1.00 eV", "formation_energy_in_r2scan_ev": 4.75, "bonds_of_the_added_Rh": "N at 1.92, N at 1.99, N at 2.04, N at 2.30, N at 2.44 Å", "atoms_with_most_spin": [{"atom": "Rh112", "spin": 0.61}, {"atom": "N5", "spin": 0.22, "from_the_added_atom_angstrom": 1.9, "bonds": "Si at 1.72, Si at 1.74, Rh at 1.92 Å"}, {"atom": "N30", "spin": 0.11, "from_the_added_atom_angstrom": 2.3, "bonds": "Si at 1.75, Si at 1.81, Si at 1.82, Rh at 2.30 Å"}], "other_minima": [{"uncorrected_energy_over_this_in_hse06_ev": 0.49, "unpaired_electrons": 3}], "unpaired_electrons_tried_in_either_method": [1, 3, 5], "starts": {"HSE06": 3, "r²SCAN": 19}, "largest_force_ev_per_angstrom": 0.025, "relaxed_positions_of_atoms_that_moved_over_0.15_angstrom": {"N6": [0.75, 3.77, 5.64], "N7": [0.7, 5.94, 2.32], "N30": [10.29, 2.64, 3.36], "N36": [1.8, 5.78, 4.81], "Rh112": [1.48, 4.4, 3.4]}}, {"charge": "−1", "unpaired_electrons": 0, "carriers": "on or beside the defect", "lowest_of_the_charges_tried_at_fermi_levels": "above 1.00 eV and below 2.33 eV", "formation_energy_in_r2scan_ev": 5.4, "correction_included_in_hse06_ev": 0.08, "bonds_of_the_added_Rh": "N at 1.95, N at 1.98, N at 2.01, N at 2.53, N at 2.54 Å", "other_minima": [{"uncorrected_energy_over_this_in_hse06_ev": 0.17, "unpaired_electrons": 2}, {"uncorrected_energy_over_this_in_hse06_ev": 0.34, "unpaired_electrons": 2}, {"uncorrected_energy_over_this_in_hse06_ev": 0.97, "unpaired_electrons": 4}], "unpaired_electrons_tried_in_either_method": [0, 2, 4], "starts": {"HSE06": 4, "r²SCAN": 21}, "largest_force_ev_per_angstrom": 0.028, "relaxed_positions_of_atoms_that_moved_over_0.15_angstrom": {"N4": [8.97, 1.02, 1.6], "N6": [0.73, 3.76, 5.69], "N17": [0.54, 7.36, 6.46], "N30": [10.23, 2.56, 3.38], "N36": [1.84, 5.8, 4.88], "Si102": [8.76, 2.51, 2.5], "Rh112": [1.5, 4.57, 3.41]}}, {"charge": "−2", "unpaired_electrons": 1, "carriers": "on or beside the defect", "lowest_of_the_charges_tried_at_fermi_levels": "above 2.33 eV and below 3.49 eV", "formation_energy_in_r2scan_ev": 7.23, "correction_included_in_hse06_ev": 0.56, "bonds_of_the_added_Rh": "N at 1.98, N at 1.99, N at 2.02 Å", "atoms_with_most_spin": [{"atom": "Rh112", "spin": 0.76}], "other_minima": [{"uncorrected_energy_over_this_in_hse06_ev": 0.09, "unpaired_electrons": 1}, {"uncorrected_energy_over_this_in_hse06_ev": 0.33, "unpaired_electrons": 3}], "unpaired_electrons_tried_in_either_method": [1, 3], "starts": {"HSE06": 3, "r²SCAN": 18}, "largest_force_ev_per_angstrom": 0.024, "relaxed_positions_of_atoms_that_moved_over_0.15_angstrom": {"N4": [8.98, 1.03, 1.61], "N5": [2.83, 4.09, 1.83], "N7": [0.75, 6.12, 2.28], "N17": [0.48, 7.39, 6.53], "N30": [10.23, 2.58, 3.4], "N36": [1.82, 5.83, 5.03], "N43": [3.25, 7.92, 5.94], "Rh112": [1.77, 4.75, 3.37]}}, {"charge": "−3", "unpaired_electrons": 0, "carriers": "on or beside the defect", "lowest_of_the_charges_tried_at_fermi_levels": "above 3.49 eV", "formation_energy_in_r2scan_ev": 9.99, "correction_included_in_hse06_ev": 1.44, "bonds_of_the_added_Rh": "N at 2.02, N at 2.04, N at 2.05, Si at 2.25 Å", "other_minima": [{"uncorrected_energy_over_this_in_hse06_ev": 0.19, "unpaired_electrons": 0}, {"uncorrected_energy_over_this_in_hse06_ev": 0.2, "unpaired_electrons": 2}], "unpaired_electrons_tried_in_either_method": [0, 2, 4], "starts": {"HSE06": 3, "r²SCAN": 17}, "largest_force_ev_per_angstrom": 0.021, "relaxed_positions_of_atoms_that_moved_over_0.15_angstrom": {"N4": [8.97, 1.04, 1.61], "N5": [2.79, 4.17, 1.89], "N17": [0.49, 7.36, 6.47], "N30": [10.23, 2.59, 3.4], "N36": [2.09, 5.64, 5.46], "N43": [3.28, 7.93, 5.9], "N60": [4.57, 6.34, 4.01], "Si106": [2.95, 6.82, 4.56], "Rh112": [1.94, 5.12, 3.49]}}]}